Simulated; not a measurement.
{"formula": "CsCaBiF6", "space_group": "Imma", "property": "Bader charges", "method": {"name": "r²SCAN, with Bader's analysis of the density", "program": "our DFT code", "known_error": "In our tests on over 100 crystals, our DFT code's and VASP's mean charges of an element differed by 0.01 e in the median, and by about 0.3 e at most, in perchlorates, where our DFT code's match a calculation with all the electrons."}, "notes": ["Sites are numbered by element in the order of the structure's list, and are given only where an element's atoms differ by 0.05 e or more.", "A Bader charge is not an oxidation state: in a salt it's usually smaller, and in an alloy it also counts how the atoms share the space.", "Our own script averages the atoms' charges, and gives any maximum of the density on a bond between two like atoms of a non-metal or metalloid to those atoms.", "The values leave out spin–orbit coupling.", "The remaining notes are on the crystal's structure and ground state.", "Without spin–orbit coupling, the gap in r²SCAN of a compound of Pb, Bi or Po can be far wider than the real one, as it is in PbTe and Bi₂Te₃.", "With spin–orbit coupling a gap in r²SCAN is usually too narrow, so it needn't be nearer the real one than the gap without."], "values": {"mean_charges_e": {"Cs": 0.94, "Ca": 1.68, "Bi": 2.25, "F": -0.81}, "charges_of_unlike_sites_e": {"F1": -0.85, "F2": -0.78, "F3": -0.81}, "mean_basin_volumes_Å3": {"Cs": 41.5, "Ca": 11.7, "Bi": 17.9, "F": 18.6}}, "structure": {"cell": {"a": 8.182, "b": 8.47, "c": 11.961}, "sites": [["Cs", "4e", 0, 0.25, 0.5513], ["Ca", "4c", 0.25, 0.25, 0.25], ["Bi", "4a", 0, 0, 0], ["F", "4e", 0, 0.25, 0.3118], ["F", "4e", 0, 0.25, 0.9262], ["F", "16j", 0.2073, 0.0669, 0.1143]], "relaxed_in": "r²SCAN", "starting_structure": "a calculated one from the Alexandria database"}, "ground_state": {"method": "r²SCAN", "program": "our DFT code", "energy_above_hull_meV_per_atom": 95, "magnetic_order": "none"}, "notes_on_the_results": {"notes": ["The basins leave out 12% of the cell, where the density is under 0.001 electrons per bohr³."]}, "run_times": {"this_property": ["Our DFT code, r²SCAN single point with Bader charges (18 atoms, 5×5×5 k-mesh): 41 s on 4 vCPUs (Intel Xeon)."]}}